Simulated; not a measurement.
{"formula": "K2TlInCl4", "space_group": "P2/m", "property": "electric field gradients and quadrupole couplings", "method": {"name": "r²SCAN+rVV10", "program": "dft", "known_error": "In our tests on 74 crystals, 83 quadrupole couplings of various elements lay typically 10% from the measured ones, and within 25% four times in five, though small ones can be far off."}, "notes": ["The gradients are for atoms at rest. Vzz is the tensor's principal value of largest size. A coupling is the size of eQVzz/h, for the isotope's tabulated quadrupole moment Q (Stone, IAEA, INDC(NDS)-0833, 2021). A site's number counts its element's sites in the structure's order.", "Spin–orbit coupling is left out, which can move the gradients at and beside Tl and In. In our tests it moved some heavy elements' by next to nothing, and Bi's in Bi₂Se₃ by over half.", "We haven't compared a gradient at Tl with measurement, so the known error doesn't cover it.", "The remaining notes are on the crystal's structure and ground state.", "Without spin–orbit coupling, the gap in r²SCAN+rVV10 of a halide of Tl or Pb is typically about 10% too narrow.", "With spin–orbit coupling a gap in r²SCAN+rVV10 is usually too narrow, so it needn't be nearer the real one than the gap without."], "structure": {"cell": {"a": 7.652, "b": 4.419, "c": 7.806, "beta": 109.08}, "sites": [["K", "1a", 0, 0, 0], ["K", "1e", 0.5, 0.5, 0], ["Tl", "1f", 0, 0.5, 0.5], ["In", "1g", 0.5, 0, 0.5], ["Cl", "2m", 0.2543, 0, 0.7603], ["Cl", "2n", 0.2475, 0.5, 0.2399]], "relaxed_in": "r²SCAN+rVV10", "starting_structure": "a calculated one from the Alexandria database"}, "values": {"sites": {"K1": {"Vzz_1e21_V_per_m2": 0.066, "asymmetry": 0.52, "isotope": "39K", "quadrupole_coupling_size_MHz": 0.097, "highest_NQR_line_MHz": 0.051}, "K2": {"Vzz_1e21_V_per_m2": 0.042, "asymmetry": 0.49, "isotope": "39K", "quadrupole_coupling_size_MHz": 0.062, "highest_NQR_line_MHz": 0.032}, "Tl": {"Vzz_1e21_V_per_m2": -1.57, "asymmetry": 0.03}, "In": {"Vzz_1e21_V_per_m2": -0.6, "asymmetry": 0.0, "isotope": "115In", "quadrupole_coupling_size_MHz": 11.1, "highest_NQR_line_MHz": 1.86}, "Cl1": {"Vzz_1e21_V_per_m2": 0.41, "asymmetry": 0.42, "Vzz_axis": "at 64° to its shortest bond (to K)", "isotope": "35Cl", "quadrupole_coupling_size_MHz": 0.805, "highest_NQR_line_MHz": 0.414}, "Cl2": {"Vzz_1e21_V_per_m2": 0.39, "asymmetry": 0.59, "Vzz_axis": "at 66° to its shortest bond (to K)", "isotope": "35Cl", "quadrupole_coupling_size_MHz": 0.772, "highest_NQR_line_MHz": 0.408}}}, "ground_state": {"method": "r²SCAN+rVV10", "program": "dft", "energy_above_hull_meV_per_atom": 53, "magnetic_order": "none"}, "notes_on_the_results": {"notes": ["By Löwdin's projections, Cl1's p orbital along the axis of Vzz holds 1.87 electrons, and the two across it 1.87 each on average; Cl2's p orbital along the axis of Vzz holds 1.87 electrons, and the two across it 1.87 each on average. These counts move charge from anions to cations, so they compare only between sites with like neighbours, and to about 0.03 electron. In our tests an imbalance of under 0.2 electron followed the gradient poorly."]}, "run_times": {"this_property": ["r²SCAN+rVV10 single point with electric field gradients (8 atoms, 144 k-points): 20 s on 4 vCPUs (Intel Xeon).", "r²SCAN+rVV10 single point (8 atoms, 144 k-points): 24 s on 4 vCPUs (Intel Xeon).", "Together these used 2.9 vCPU-minutes."]}}